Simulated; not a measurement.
{"formula": "VWC", "space_group": "P3m1", "property": "relaxed structure and formation energy", "method": {"name": "r²SCAN", "program": "our DFT code", "known_error": "On alloys and other crystals with few anions or none in our tests, it missed measured formation enthalpies by 0.05 eV per atom and volumes by 1.5% on average. Its competing phases and elements may have used any of our builds. Put on one zero, their energies agreed within 0.13 meV per atom in nine of ten, but about one magnetic run in fifty ended in another state."}, "notes": ["A learned potential took the relaxation's first steps, and DFT finished it. No distortion of lower symmetry was looked for, except any that an order of spins or orbitals brings, so the crystal may be unstable against one.", "The values with spin–orbit coupling rest on a further run, with no atom moved. All the others leave it out. In our tests on six compounds, our DFT code and VASP differed by 0.01 eV per atom on average in the coupling's effect on the formation energy.", "The hull is built from a list of measured and predicted phases of these elements, in the same method. Most of those were relaxed by a learned potential and then loosely by DFT, which in a few left the potential's cell as it was.", "In our tests the cohesive energies of 22 transition metals missed by 0.4 eV per atom on average, and a compound carries its elements' errors in proportion.", "The states at the Fermi level are averaged over about 0.1 eV.", "The formation energy is relative to bcc V, bcc W and graphite.", "Our list of phases has no other structure of this formula, so none was compared."], "values": {"formation_energy_eV_per_atom": -0.332, "energy_above_hull_meV_per_atom": 91, "cohesive_energy_eV_per_atom": 7.08, "band_gap_eV": 0.0, "states_at_fermi_level_per_eV_per_atom": 0.45, "unenhanced_sommerfeld_coefficient_mJ_per_K2_per_mol_of_atoms": 1.06, "density_g_per_cm3": 11.77, "volume_Å3_per_atom": 11.61, "magnetic_order": "none", "formation_energy_with_spin_orbit_eV_per_atom": -0.32, "band_gap_with_spin_orbit_eV": 0.0, "states_at_fermi_level_with_spin_orbit_per_eV_per_atom": 0.46, "dimensions_of_bonding": 3, "is_polar": true, "nearest_neighbours_Å": {"V–C": 2.02, "W–C": 2.11}, "neighbours": {"V": "3 C at 2.02 Å, 6 W (3 at 2.83 and 3 at 2.88 Å) and 6 V at 2.97 Å", "W": "3 C at 2.11 Å, 6 V (3 at 2.83 and 3 at 2.88 Å) and 6 W at 2.97 Å", "C": "3 V at 2.02 Å and 3 W at 2.11 Å [CV₃W₃ octahedron, angles 88 to 94°]"}, "lowest_mixture_of_other_formulas": [{"formula": "V6C5", "space_group": "P3_112", "share_of_atoms": 0.611, "formation_energy_eV_per_atom": -0.662, "structure_is_from": "the Materials Project"}, {"formula": "W", "share_of_atoms": 0.278}, {"formula": "WC", "space_group": "P-6m2", "share_of_atoms": 0.111, "formation_energy_eV_per_atom": -0.177, "structure_is_from": "the Materials Project"}], "energy_above_that_mixture_meV_per_atom": 91}, "structure": {"cell": {"a": 2.968, "c": 4.566}, "sites": [["V", "1a", 0, 0, 0], ["W", "1b", "1/3", "2/3", 0.4934], ["C", "1c", "2/3", "1/3", 0.7646]], "relaxed_in": "r²SCAN", "before_relaxation": {"source": "a calculated one from the Alexandria database", "space_group": "P3m1", "cell": {"a": 2.985, "c": 4.599}, "sites": [["V", "1a", 0, 0, 0], ["W", "1b", "1/3", "2/3", 0.4951], ["C", "1c", "2/3", "1/3", 0.7648]]}}, "notes_on_the_results": {"notes": ["Through its 3 C, V shares edges with 3 W, and corners with 6 V (V–C–V 94°) and 3 W. Through its 3 C, W shares edges with 3 V, and corners with 3 V and 6 W (W–C–W 89°).", "No lower state came from starting with parallel or opposed spins."]}, "run_times": {"relaxation_and_ground_state": ["The learned potential PET-OMat, first guess at the structure, which DFT may not use (3 atoms): 6 s on 4 vCPUs (AMD EPYC).", "Our DFT code, r²SCAN single point, 10 runs: from 5 s (3 atoms, 1,125 k-points, light settings) to 21 s (6 atoms, 576 k-points, spin-polarised, light settings) on 4 vCPUs (AMD EPYC), summing to 92 s.", "Our DFT code, r²SCAN relaxation (3 atoms, 1,352 k-points, 6 steps): 11 s on 4 vCPUs (AMD EPYC).", "Our DFT code, r²SCAN relaxation (3 atoms, 7,260 k-points, 5 steps): 15 s on 16 vCPUs (AMD EPYC).", "Our DFT code, r²SCAN single point with band energies (3 atoms, 1,521 k-points, bands at 719 k-points): 10 s on 4 vCPUs (AMD EPYC).", "Our DFT code, r²SCAN single point with density of states (3 atoms, 4,500 k-points): 10 s on 4 vCPUs (AMD EPYC).", "Our DFT code, r²SCAN+SOC single point with density of states (3 atoms, 4,500 k-points): 12 s on 16 vCPUs (AMD EPYC).", "Together these used 16 vCPU-minutes."]}}